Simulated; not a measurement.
{"formula": "ErZn12", "space_group": "I4/mmm", "property": "optical response and colour of a metal", "method": {"name": "r²SCAN", "program": "our DFT code", "known_error": "In our tests on 21 metals, its reflectance near 633 nm missed the measured one by 4 percentage points in the median, but by 19 to 28 in copper, TiN and AuAl₂, and in an earlier test by 38 in VN."}, "notes": ["The spectrum is that of independent particles, without local fields or spin–orbit coupling. The free electrons' damping isn't calculated, but taken as 0.1 eV. The transitions between bands are smeared by 0.1 eV, and their lifetimes, which would smooth peaks and dips, are left out.", "A reflectance is a flat surface's at normal incidence, and the colour is that of its mirror reflection in daylight. They and ε are means over polarisations. The film is free-standing and has that mean ε, and the sunlight is AM1.5G. The sphere is far smaller than the wavelength, and a value for a range is a mean over photon energy. The dip is the lowest clear local minimum from 390 to 750 nm, and its place is only rough.", "The 4f electrons of Er are held in the core, so every transition from or to them is missing.", "The lowest plasmon is taken as the first energy at which ε₁ rises through zero with an ε₂ under 2, or under 5 if that zero is sharp. The strongest peak of energy loss can lie far higher. Over 8 eV ε₁ often grazes zero, so the plasmon can be many eV wide, and another zero could have counted. Its energy hasn't been tested against measurement.", "The remaining notes are on the crystal's structure and ground state.", "Er is calculated as trivalent, with its 4f electrons held in the core, so their moment and levels are left out. Its PAW file is pslibrary's, regenerated with an added f projector that was set by agreement with VASP."], "structure": {"cell": {"a": 8.725, "c": 5.112}, "sites": [["Er", "2a", 0, 0, 0], ["Zn", "8f", 0.25, 0.25, 0.25], ["Zn", "8i", 0.354, 0, 0], ["Zn", "8j", 0.2831, 0.5, 0]], "relaxed_in": "r²SCAN", "starting_structure": "a measured one from the Crystallography Open Database"}, "values": {"unscreened_plasma_energy_of_free_electrons_eV": 5.94, "least_unscreened_plasma_energy_over_polarisations_eV": 5.18, "polarisation_of_plasmon_and_onset": "along c", "lowest_plasmon_eV": 12.39, "interband_onset_eV": null, "reflectance_percent": {"450 nm": 72, "550 nm": 66, "633 nm": 61, "650 nm": 60}, "permittivity_at_633_nm": {"ε1": 3.3, "ε2": 34}, "dip_in_reflectance": {"wavelength_nm": 660, "reflectance_percent": 60}, "interband_ε2": {"0.5 eV": 59, "0.75 eV": 55, "1 eV": 47, "1.25 eV": 33, "1.5 eV": 31, "2 eV": 35, "3 eV": 19, "5 eV": 4.5}, "colour_CIELAB": {"L*": 85, "a*": -2, "b*": -5, "C*": 5}, "sunlight_absorbed_by_an_opaque_piece_percent": 31, "daylight_through_a_10_nm_film_percent": 10, "width_of_hyperbolic_range_eV": 0.0, "absorption_of_a_small_sphere_in_water_um2_per_um3": {"400 to 700 nm": 8.0, "700 to 1350 nm": 3.8}, "mean_interband_ε2_from_800_to_2500_nm": 44}, "ground_state": {"method": "r²SCAN", "program": "our DFT code", "energy_above_hull_meV_per_atom": 0, "magnetic_order_without_4f_moments": "none"}, "notes_on_the_results": {"notes": ["The free electrons' plasma energy is 5.94 eV (5.2 across c and 7.2 along c). The plasmon is given for light polarised along c, where the crystal conducts best. That polarisation's ε₁ first rises through zero at 2.01 eV, but with an ε₂ of 26 that is too damped to count as a plasmon. The lowest zero that is sharp, or has little loss, is the plasmon at 12.39 eV.", "Up to 8 eV, the mean ε₂ of the transitions between bands has a local peak of 38 at 2.2 eV. For light polarised along c, the ε₂ of the transitions between bands is already over 1 at 0.3 eV, the lowest energy that is looked at, so no onset is given. A clear window, in which it stays under 1 just above the plasmon, is looked for only where the plasmon lies under 5 eV.", "At 633 nm, by axis, ε is 5.7 + 39i across c and −1.5 + 24i along c. Depending on the polarisation, it reflects 62% across c and 58% along c, a contrast of 4 points.", "The absorption of a small sphere of it in water has no strong, clear peak between 0.5 and 5 eV, but rises to 64 μm² per μm³ by 5 eV. The sphere's plasmon needs ε₁ near −3.5 and a small ε₂.", "From 1.62 eV to 2.01 eV, ε₁ is negative for one polarisation and positive for another, and that is the widest of several such stretches. But to count as hyperbolic it has to be larger in size than ε₂ in both, and no such range is 0.05 eV wide. Within that stretch it comes nearest at 1.88 eV, where ε is 5.9 + 35i across c and −4.1 + 24i along c."]}, "run_times": {"this_property": ["Our DFT code, r²SCAN single point with independent-particle optics (13 atoms, 320 k-points, 65 empty bands): 53 min on 4 vCPUs (AMD EPYC)."]}}